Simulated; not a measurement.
{"formula": "Cs2SeS2", "space_group": "Cmc2_1", "property": "effective masses", "method": {"name": "r²SCAN+rVV10 without spin–orbit coupling or phonons, as the bare bands' conductivity masses, averaged over each edge's carriers at 300 K", "program": "The DFT code and BoltzTraP2 26.3.1", "known_error": "We have no test on bands as narrow as its holes', whose masses depend strongly on the functional, and whose real carriers often hop as small polarons, while in our tests the electrons' masses of 12 semiconductors were 8% off HSE06's."}, "notes": ["A carrier's mass is the harmonic mean over directions.", "The distance to the next band is the least at one k-point, among the states within 0.1 eV of the edge.", "Coordinates of k are in the reciprocal axes of the conventional cell.", "The remaining notes are on the crystal's structure and ground state.", "The gap in r²SCAN+rVV10 is typically 20 to 30% too narrow, by our tests."], "values": {"electron_mass_mₑ": 0.61, "electron_masses_by_direction_mₑ": {"along a": 0.34, "along c": 0.58, "along b": 4.1}, "electron_density_of_states_mass_mₑ": 0.92, "effective_density_of_conduction_states_at_300_K_per_cm3": 2.2e+19, "conduction_bottom_at": "zone-boundary point k = (0, 1, 0)", "distance_to_the_next_conduction_band_eV": 0.96, "hole_mass_mₑ": 4.8, "hole_masses_by_direction_mₑ": {"along c": 3.0, "along b": 6.1, "along a": 7.9}, "hole_density_of_states_mass_mₑ": 5.8, "effective_density_of_valence_states_at_300_K_per_cm3": 3.5e+20, "valence_top_at": "near k = (0.25, 1, 0)", "distance_to_the_next_valence_band_eV": 0.09}, "structure": {"cell": {"a": 7.65, "b": 11.099, "c": 8.014}, "sites": [["Cs", "4a", 0, 0.0693, 0], ["Cs", "4a", 0, 0.4001, 0.2119], ["Se", "4a", 0, 0.2863, 0.6759], ["S", "8b", 0.2296, 0.3333, 0.8354]], "relaxed_in": "r²SCAN+rVV10", "starting_structure": "a calculated one, made by putting other elements into a structure from the Materials Project or the Crystallography Open Database and relaxing it with the learned potential PET-OMat"}, "ground_state": {"method": "r²SCAN+rVV10", "program": "dft", "energy_above_hull_meV_per_atom": 0, "magnetic_order": "none"}, "run_times": {"this_property": ["r²SCAN+rVV10 single point with band energies, 5 runs (10 atoms, 36 k-points): from 5 s (bands at 39 k-points) to 21 s (bands at 320 k-points) on 16 vCPUs, summing to 64 s.", "r²SCAN+rVV10 single point with band energies (10 atoms, 36 k-points, bands at 1 k-point): 11 s on 4 vCPUs (Intel Xeon).", "BoltzTraP2, band interpolation and Boltzmann transport (10 atoms, 3 bands, 476 irreducible k-points): 3 s on 4 vCPUs (Intel Xeon).", "Together these used 18 vCPU-minutes."]}}